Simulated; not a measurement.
{"formula": "Y2PdZn", "space_group": "P4/mmm", "property": "Bader charges", "method": {"name": "r²SCAN, with Bader's analysis of the density", "program": "our DFT code", "known_error": "In our tests on over 100 crystals, our DFT code's and VASP's mean charges of an element differed by 0.01 e in the median, and by about 0.3 e at most, in perchlorates, where our DFT code's match a calculation with all the electrons."}, "notes": ["A Bader charge is not an oxidation state: in a salt it's usually smaller, and in an alloy it also counts how the atoms share the space.", "Our own script averages the atoms' charges, and gives any maximum of the density on a bond between two like atoms of a non-metal or metalloid to those atoms.", "Electrons between the atoms, as in an electride, count as an atom's unless the density has a maximum there."], "caution": "The crystal's structure or ground state is in some doubt; see the notes after the results.", "values": {"mean_charges_e": {"Y": 1.57, "Pd": -1.83, "Zn": -1.3}, "mean_basin_volumes_Å3": {"Y": 16.5, "Pd": 29.4, "Zn": 25.4}}, "structure": {"cell": {"a": 4.969, "c": 3.554}, "sites": [["Y", "2e", 0, 0.5, 0.5], ["Pd", "1a", 0, 0, 0], ["Zn", "1c", 0.5, 0.5, 0]], "relaxed_in": "r²SCAN", "starting_structure": "a calculated one from the Alexandria database"}, "ground_state": {"method": "r²SCAN", "program": "our DFT code", "energy_above_hull_meV_per_atom": 19, "magnetic_order": "none"}, "notes_on_the_results": {"notes": ["The remaining notes are on the crystal's structure and ground state.", "Another structure of this formula, one from Alexandria in space group P4/mmm too but with its atoms arranged differently, lies 8 meV per atom below the crystal."]}, "run_times": {"this_property": ["Our DFT code, r²SCAN single point with Bader charges (4 atoms, 2,420 k-points): 22 s on 4 vCPUs (AMD EPYC)."]}}